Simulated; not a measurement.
{"material": "I4/m Ti₅Se₄(110) on P6₃/mmc Mg(0001)", "family": "joints between two conductors", "design": {"substrate": "Mg", "film": "Ti5Se4", "fit": 1}, "method": "One abrupt interface between two stoichiometric slabs in vacuum, at 0 K, with the film strained to the substrate. Indices are on the axes of each space group's standard setting. Each crystal was relaxed beforehand in r²SCAN+rVV10 in VASP. The learned potential PET-MAD ranked its faces and endings, and with D3 chose the arrangement, and but for magnetic metals and some other magnets set the film's thinning and inner displacements and each slab's far face, which DFT holds as they are. r²SCAN+rVV10 in our DFT code (PAW, 480 eV, dipole correction) relaxed up to 6 Å on each side of the interface, and the same atoms of each slab alone, for up to three pairs of endings. The values are those of the pair with the highest work of separation less the cost of its two cuts, which is the potential's less what the bare slabs gain in DFT.", "check_against_measurements": {"summary": "The works were compared with published values for 30 pairs. The 6 pairs of solid elements, whose values rest on estimated surface energies, were 0.27 J/m² off (root mean square), but the 24 of a metal on a carbide, nitride or boride, mostly measured as liquid drops and then raised by 28% (the median by which the solid metals' calculated surface energies exceed their liquids' measured surface tensions), were 1.3 J/m² too high on average, and their differences hardly beat predicting none (1.15 against 1.26 J/m²). The work functions of 41 faces, nearly all of elements, were 0.31 eV off, and 0.11 eV too low on average. Works between other compounds, and the distance, are unchecked. About a fifth of the library was added after this comparison: most of its magnets, ordered alloys and semimetals, every crystal of over 24 atoms, and those with Pr, Nd or a noble gas.", "properties": {"work of separation": {"bar": "missed, with an error in a change of 1.18 J/m², against a bar of 0.45 and 1.44 for predicting no change", "least_change_taken_as_resolved": "1.45 J/m²"}, "contact potential": {"bar": "missed, with an error in a change of 0.41 eV, against a bar of 0.30 and 0.82 for predicting no change", "least_change_taken_as_resolved": "0.45 eV"}}}, "warnings": ["Nothing tests how far the two crystals would react in time, or whether this interface could be grown. Other faces, endings or oxygen contents can give very different values."], "substrate": {"formula": "Mg", "space_group": "P6_3/mmc", "lattice_lengths_A": [3.142, 3.142, 5.236], "face": "(0001)", "cells_in_the_ending": 1, "outer_planes_before_relaxing": "Mg, Mg at 2.6 Å", "bare_work_function_eV": 3.86}, "film": {"formula": "Ti5Se4", "space_group": "I4/m", "lattice_lengths_A": [9.658, 9.658, 3.485], "face": "(110)", "cells_in_the_ending": 1, "outer_planes_before_relaxing": "TiSe, Se at 0.8 Å, Ti at 1.8 Å, Ti at 2.3 Å", "on_the_relaxed_bare_face": "each element's outermost atom lies at a depth of 0.0 Å for Se and 0.3 Å for Ti", "note": "The lattice lengths are the unstrained crystal's, and the bare levels the strained film's.", "bare_work_function_eV": 3.62}, "fit": "5 cells of Ti₅Se₄(110) on 14 of Mg(0001), with [1-1-5] along [01-10], in 119.7 Å² and 160 atoms; the film is strained by +2.4% and −1.8% in the plane and +0.0% along its normal", "values": {"work_of_separation_J_per_m2": 0.8, "shortest_distance_across_A": 2.82, "contact_potential_eV": -0.24}, "standard_errors": {}, "definitions": {"work_of_separation_J_per_m2": "The energy to part the interface into two relaxed slabs, with the film still strained.", "shortest_distance_across_A": "The shortest distance between an atom of the substrate and one of the film.", "contact_potential_eV": "The film's work function less the substrate's, on the bare faces that join."}, "search": ["the learned potential PET-MAD, with D3's dispersion, relaxed 32 placings, and has a work of separation of 1.01 J/m² for this one", "Mg ends, before relaxing and in one cell of its face, in Mg, Mg at 2.6 Å", "Ti₅Se₄ ends, before relaxing and in one cell of its face, in TiSe, Se at 0.8 Å, Ti at 1.8 Å, Ti at 2.3 Å"], "other_endings": [], "bonding": "shortest distance across 2.82 Å (Se–Mg, the film's atom first); contacts within 1.17 times their covalent radii and 0.7 Å of both atoms' shortest: Se–Mg 7.5 per nm² at 2.82–3.04 Å, Ti–Mg 10.9 per nm² at 2.99–3.35 Å", "structure": {"cell_A": [[-9.425, -5.442, 0.0], [3.142, -10.883, 0.0], [0.0, 0.0, 38.4]], "symbols": "Mg Mg Mg Mg Mg Mg Mg Mg Mg Mg Mg Mg Mg Mg Mg Mg Mg Mg Mg Mg Mg Mg Mg Mg Mg Mg Mg Mg Mg Mg Mg Mg Mg Mg Mg Mg Mg Mg Mg Mg Mg Mg Mg Mg Mg Mg Mg Mg Mg Mg Mg Mg Mg Mg Mg Mg Mg Mg Mg Mg Mg Mg Mg Mg Mg Mg Mg Mg Mg Mg Se Ti Se Ti Ti Ti Se Ti Se Se Ti Se Ti Ti Ti Se Ti Se Se Ti Se Ti Ti Ti Se Ti Se Se Ti Se Ti Ti Ti Se Ti Se Se Ti Se Ti Ti Ti Se Ti Se Se Ti Se Ti Ti Ti Se Ti Se Se Ti Se Ti Ti Ti Se Ti Se Se Ti Se Ti Ti Ti Se Ti Se Se Ti Se Ti Ti Ti Se Ti Se Se Ti Se Ti Ti Ti Se Ti Se", "substrate_atoms": 70, "positions_from_the_learned_potential_A": [[-3.14, -12.7, 7.16], [-4.71, -11.79, 9.78], [-3.14, -12.7, 12.38], [-4.74, -11.78, 15.01], [-3.16, -12.7, 17.52], [-4.71, -9.98, 7.16], [-6.28, -9.07, 9.78], [-4.71, -9.98, 12.38], [-6.3, -9.06, 14.97], [-4.77, -9.94, 17.61], [-6.28, -7.26, 7.16], [-7.85, -6.35, 9.78], [-6.28, -7.26, 12.38], [-7.86, -6.34, 14.93], [-6.28, -7.16, 17.49], [-1.57, -9.98, 7.16], [-3.14, -9.07, 9.78], [-1.57, -9.98, 12.38], [-3.15, -9.08, 15.0], [-1.63, -10.06, 17.56], [-3.14, -7.26, 7.16], [-4.71, -6.35, 9.78], [-3.14, -7.26, 12.38], [-4.71, -6.35, 14.96], [-3.14, -7.28, 17.58], [-4.71, -4.53, 7.16], [-6.28, -3.63, 9.78], [-4.71, -4.53, 12.38], [-3.15, -14.5, 14.91], [-4.69, -4.4, 17.47], [1.57, -9.98, 7.16], [0.0, -9.07, 9.78], [1.57, -9.98, 12.38], [-0.01, -9.09, 14.94], [1.6, -10.01, 17.5], [0.0, -7.26, 7.16], [-1.57, -6.35, 9.78], [-0.0, -7.26, 12.38], [-1.57, -6.36, 14.99], [-0.08, -7.36, 17.54], [-1.57, -4.53, 7.16], [-3.14, -3.63, 9.78], [-1.57, -4.53, 12.38], [-3.12, -3.64, 14.94], [-1.5, -4.61, 17.66], [0.0, -12.7, 7.16], [-1.57, -11.79, 9.78], [-0.0, -12.7, 12.38], [-1.58, -11.79, 14.91], [0.04, -12.66, 17.4], [-6.28, -12.7, 7.16], [1.57, -6.35, 9.78], [-6.28, -12.7, 12.38], [1.55, -6.37, 14.97], [-6.32, -12.71, 17.61], [-7.85, -9.98, 7.16], [0.0, -3.63, 9.78], [-7.85, -9.98, 12.38], [-0.01, -3.63, 14.96], [-7.9, -10.01, 17.49], [0.0, -1.81, 7.16], [-1.57, -0.91, 9.78], [-0.0, -1.81, 12.38], [-1.54, -0.91, 14.95], [0.1, -1.87, 17.64], [-4.71, -15.42, 7.16], [-6.28, -14.51, 9.78], [-4.71, -15.42, 12.38], [-6.28, -14.5, 14.99], [-7.79, -4.54, 17.56], [-1.09, -9.24, 31.24], [-5.65, -7.22, 30.93], [-4.58, -9.54, 30.49], [-2.45, -10.56, 29.47], [0.25, -9.78, 28.97], [-4.0, -7.9, 28.56], [-1.84, -8.92, 27.54], [-0.78, -11.26, 26.82], [-5.29, -9.25, 26.76], [-1.72, -10.86, 24.46], [-6.24, -8.86, 24.4], [-3.93, -7.93, 23.68], [-1.77, -8.94, 22.67], [-0.36, -11.41, 22.22], [-4.59, -9.55, 21.78], [-2.44, -10.55, 20.74], [-0.14, -9.56, 20.08], [-4.67, -7.65, 19.98], [0.16, -5.97, 31.24], [-4.39, -3.95, 30.93], [-3.32, -6.28, 30.49], [-1.19, -7.29, 29.47], [1.5, -6.52, 28.97], [-2.74, -4.64, 28.56], [-0.59, -5.66, 27.54], [0.48, -7.99, 26.82], [-4.04, -5.98, 26.76], [-0.47, -7.6, 24.47], [-4.98, -5.59, 24.4], [-2.68, -4.66, 23.68], [-0.52, -5.67, 22.69], [0.9, -8.13, 22.22], [-3.37, -6.28, 21.78], [-1.2, -7.27, 20.78], [1.09, -6.29, 20.05], [-3.42, -4.38, 19.98], [-8.0, -8.15, 31.24], [0.0, -11.57, 30.93], [-2.06, -3.01, 30.49], [0.06, -4.03, 29.47], [-6.67, -8.7, 28.97], [-1.48, -1.37, 28.56], [0.67, -2.39, 27.54], [-7.69, -10.17, 26.82], [-2.78, -2.72, 26.76], [0.79, -4.33, 24.47], [-3.73, -2.33, 24.4], [-1.42, -1.39, 23.68], [-8.69, -7.85, 22.69], [-7.28, -10.32, 22.22], [-2.12, -3.01, 21.78], [0.04, -4.02, 20.8], [-7.1, -8.54, 20.04], [0.99, -11.97, 19.97], [-6.75, -4.88, 31.24], [1.26, -8.31, 30.93], [2.34, -10.63, 30.49], [-8.1, -6.2, 29.47], [-5.41, -5.43, 28.97], [-6.51, -14.43, 28.56], [-7.5, -4.57, 27.54], [-6.44, -6.9, 26.82], [1.62, -10.34, 26.76], [-7.38, -6.51, 24.47], [0.67, -9.95, 24.4], [-6.44, -14.46, 23.68], [-7.42, -4.59, 22.67], [-6.03, -7.08, 22.22], [2.29, -10.63, 21.78], [-8.13, -6.22, 20.78], [-5.84, -5.31, 20.07], [2.26, -8.69, 19.99], [-2.35, -12.5, 31.24], [-6.91, -10.48, 30.93], [-5.83, -12.81, 30.49], [-3.71, -13.82, 29.47], [-1.01, -13.05, 28.97], [-5.25, -11.17, 28.56], [-3.1, -12.19, 27.54], [-5.18, -3.64, 26.82], [-6.55, -12.51, 26.76], [-2.98, -14.13, 24.46], [-7.49, -12.12, 24.4], [-5.18, -11.19, 23.68], [-3.02, -12.21, 22.65], [-4.77, -3.8, 22.22], [-5.85, -12.82, 21.79], [-3.71, -13.83, 20.74], [-1.42, -12.86, 20.05], [-5.91, -10.9, 20.0]], "relaxed_positions_A": [[-3.14, -12.7, 7.16], [-4.71, -11.79, 9.78], [-3.14, -12.7, 12.38], [-4.74, -11.77, 15.0], [-3.16, -12.73, 17.52], [-4.71, -9.98, 7.16], [-6.28, -9.07, 9.78], [-4.71, -9.98, 12.38], [-6.29, -9.07, 14.97], [-4.76, -9.95, 17.65], [-6.28, -7.26, 7.16], [-7.85, -6.35, 9.78], [-6.28, -7.26, 12.38], [-7.87, -6.34, 14.93], [-6.28, -7.17, 17.52], [-1.57, -9.98, 7.16], [-3.14, -9.07, 9.78], [-1.57, -9.98, 12.38], [-3.15, -9.07, 14.99], [-1.63, -10.08, 17.55], [-3.14, -7.26, 7.16], [-4.71, -6.35, 9.78], [-3.14, -7.26, 12.38], [-4.7, -6.35, 14.96], [-3.13, -7.27, 17.62], [-4.71, -4.53, 7.16], [-6.28, -3.63, 9.78], [-4.71, -4.53, 12.38], [-3.16, -14.51, 14.9], [-4.69, -4.42, 17.48], [1.57, -9.98, 7.16], [0.0, -9.07, 9.78], [1.57, -9.98, 12.38], [-0.01, -9.09, 14.93], [1.59, -10.01, 17.53], [0.0, -7.26, 7.16], [-1.57, -6.35, 9.78], [0.0, -7.26, 12.38], [-1.57, -6.36, 14.97], [-0.07, -7.37, 17.55], [-1.57, -4.53, 7.16], [-3.14, -3.63, 9.78], [-1.57, -4.53, 12.38], [-3.12, -3.64, 14.94], [-1.52, -4.58, 17.65], [0.0, -12.7, 7.16], [-1.57, -11.79, 9.78], [0.0, -12.7, 12.38], [-1.58, -11.8, 14.9], [0.04, -12.66, 17.44], [-6.28, -12.7, 7.16], [1.57, -6.35, 9.78], [-6.28, -12.7, 12.38], [1.56, -6.37, 14.96], [-6.32, -12.71, 17.64], [-7.85, -9.98, 7.16], [0.0, -3.63, 9.78], [-7.85, -9.98, 12.38], [-0.01, -3.63, 14.96], [-7.9, -10.0, 17.52], [0.0, -1.81, 7.16], [-1.57, -0.91, 9.78], [0.0, -1.81, 12.38], [-1.55, -0.91, 14.95], [0.08, -1.84, 17.63], [-4.71, -15.42, 7.16], [-6.28, -14.51, 9.78], [-4.71, -15.42, 12.38], [-6.28, -14.5, 14.99], [-7.81, -4.54, 17.56], [-1.1, -9.23, 31.29], [-5.66, -7.21, 30.99], [-4.58, -9.54, 30.55], [-2.46, -10.55, 29.52], [0.24, -9.78, 29.02], [-4.0, -7.9, 28.62], [-1.85, -8.92, 27.6], [-0.79, -11.25, 26.87], [-5.3, -9.24, 26.82], [-1.72, -10.86, 24.5], [-6.24, -8.86, 24.43], [-3.93, -7.92, 23.73], [-1.79, -8.93, 22.7], [-0.36, -11.41, 22.25], [-4.56, -9.56, 21.84], [-2.43, -10.54, 20.8], [-0.15, -9.54, 20.1], [-4.65, -7.66, 20.03], [0.16, -5.96, 31.29], [-4.4, -3.95, 30.99], [-3.33, -6.27, 30.55], [-1.2, -7.29, 29.52], [1.5, -6.51, 29.02], [-2.75, -4.63, 28.62], [-0.59, -5.65, 27.6], [0.47, -7.99, 26.87], [-4.04, -5.98, 26.82], [-0.47, -7.6, 24.51], [-4.98, -5.59, 24.43], [-2.68, -4.65, 23.73], [-0.54, -5.67, 22.72], [0.91, -8.14, 22.26], [-3.33, -6.29, 21.83], [-1.18, -7.27, 20.82], [1.1, -6.3, 20.09], [-3.41, -4.37, 20.01], [-8.01, -8.14, 31.29], [-0.0, -11.57, 30.99], [-2.07, -3.01, 30.55], [0.06, -4.02, 29.52], [-6.67, -8.69, 29.02], [-1.49, -1.37, 28.62], [0.66, -2.39, 27.6], [-7.7, -10.16, 26.87], [-2.79, -2.71, 26.82], [0.79, -4.33, 24.51], [-3.73, -2.33, 24.43], [-1.43, -1.39, 23.73], [-8.71, -7.85, 22.71], [-7.27, -10.33, 22.26], [-2.08, -3.02, 21.83], [0.05, -4.03, 20.84], [-7.1, -8.55, 20.09], [1.0, -11.97, 20.01], [-6.75, -4.88, 31.29], [1.26, -8.3, 30.99], [2.33, -10.63, 30.55], [-8.11, -6.2, 29.52], [-5.42, -5.43, 29.02], [-6.52, -14.43, 28.62], [-7.5, -4.56, 27.6], [-6.44, -6.9, 26.87], [1.61, -10.33, 26.82], [-7.38, -6.51, 24.5], [0.67, -9.95, 24.44], [-6.44, -14.45, 23.73], [-7.44, -4.59, 22.69], [-6.02, -7.08, 22.26], [2.33, -10.64, 21.83], [-8.11, -6.23, 20.82], [-5.84, -5.3, 20.1], [2.28, -8.7, 20.03], [-2.36, -12.5, 31.29], [-6.91, -10.48, 30.99], [-5.84, -12.8, 30.55], [-3.71, -13.82, 29.52], [-1.02, -13.04, 29.02], [-5.26, -11.16, 28.62], [-3.11, -12.18, 27.6], [-5.19, -3.63, 26.87], [-6.56, -12.51, 26.82], [-2.98, -14.13, 24.5], [-7.49, -12.12, 24.43], [-5.18, -11.19, 23.74], [-3.04, -12.2, 22.68], [-4.76, -3.8, 22.25], [-5.81, -12.83, 21.84], [-3.69, -13.84, 20.79], [-1.43, -12.85, 20.09], [-5.88, -10.91, 20.05]], "largest_force_eV_per_A": 0.02}, "run_times": ["structure search with the learned potential PET-MAD and D3 (160 atoms): 139 s on 16 vCPUs (AMD EPYC).", "r²SCAN+rVV10 relaxation of a slab in our DFT code, 3 runs (70 to 160 atoms): 37 to 839 s each on 16 vCPUs (AMD EPYC, Intel Xeon).", "r²SCAN+rVV10 single point of a slab in our DFT code, 3 runs (70 to 160 atoms): 55 to 573 s each on 16 vCPUs (AMD EPYC)."]}